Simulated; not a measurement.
{"formula": "Ti3VFe2", "space_group": "P4/mmm", "property": "Bader charges", "method": {"name": "r²SCAN, with Bader's analysis of the density", "program": "our DFT code", "known_error": "In our tests on over 100 crystals, our DFT code's and VASP's mean charges of an element differed by 0.01 e in the median, and by about 0.3 e at most, in perchlorates, where our DFT code's match a calculation with all the electrons."}, "notes": ["Sites are numbered by element in the order of the structure's list, and are given only where an element's atoms differ by 0.05 e or more.", "A Bader charge is not an oxidation state: in a salt it's usually smaller, and in an alloy it also counts how the atoms share the space.", "Our own script averages the atoms' charges, and gives any maximum of the density on a bond between two like atoms of a non-metal or metalloid to those atoms.", "Electrons between the atoms, as in an electride, count as an atom's unless the density has a maximum there.", "The remaining notes are on the crystal's structure and ground state.", "r²SCAN puts the magnetic metals Cr, Fe and Co too low in energy beside many of their compounds, so one that has been made can seem unstable, most of all where that element is among its competing phases.", "r²SCAN can give a metal moments that are too large, or that the real one lacks, and can choose the wrong order."], "values": {"mean_charges_e": {"Ti": 1.11, "V": -0.54, "Fe": -1.39}, "charges_of_unlike_sites_e": {"Ti1": 1.24, "Ti2": 1.04}, "mean_basin_volumes_Å3": {"Ti": 10.7, "V": 17.3, "Fe": 17.4}}, "structure": {"cell": {"a": 3.035, "c": 9.161}, "sites": [["Ti", "1a", 0, 0, 0], ["Ti", "2g", 0, 0, 0.3165], ["V", "1d", 0.5, 0.5, 0.5], ["Fe", "2h", 0.5, 0.5, 0.1615]], "relaxed_in": "r²SCAN", "starting_structure": "a calculated one from the Alexandria database"}, "ground_state": {"method": "r²SCAN", "program": "our DFT code", "energy_above_hull_meV_per_atom": 9, "magnetic_order": "ferrimagnetic", "kind_of_order_is_decided_in_this_method": null}, "notes_on_the_results": {"notes": ["The remaining notes are on the crystal's structure and ground state.", "An antiferromagnet with a longer period may be lower."]}, "run_times": {"this_property": ["Our DFT code, r²SCAN single point with Bader charges (12 atoms, 512 k-points, spin-polarised): 1.7 min on 4 vCPUs (Intel Xeon)."]}}